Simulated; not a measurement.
{"film": "amorphous LaAlO₃", "guest": "Ag", "method": "Plane-wave PAW DFT in our DFT code, at Γ, in fixed periodic cells with one added atom of the guest. Many starts were proposed by a learned potential, and r²SCAN found every structure here, with a cutoff of 330 eV, coarse grids and a held total spin. Energies are single points at those structures, with a free spin and the program's search for lower electronic states, in r²SCAN, r²SCAN+rVV10 and PBEsol at 570 eV, and in HSE06 and DD-PBE0 at 510 eV. (The cutoffs are smooth, and the program's warnings quote their upper ends, 10% higher.) Another method may prefer another site, spin or path than r²SCAN's. DD-PBE0 is PBE0 with 1/ε∞ of exact exchange, here 0.29. A full shell with a wide gap was tested for a magnetic state only in r²SCAN. There is no spin–orbit coupling, and no thermal or zero-point term. A cell's highest filled and lowest empty Kohn–Sham levels are given where they lie at the guest, shifted for its images, which can put them outside the gap.", "cells": "The film is modelled by 6 periodic cells, with no surface, which were chosen from 8 for a low energy and a wide gap. First the learned potential PET-MAD-S 1.6 quenched them from the melt at a median rate of about 60 K/ps, with springs to keep hot anions from pairing. r²SCAN, in an earlier build of our DFT code, then aged each by keeping whichever of over 100 local disturbances lowered it, and r²SCAN+rVV10 relaxed it to zero stress. This record uses 2 of them.", "check_against_measurements": "We found no measured energy of solution or charge level to check these against. Ten ions' bonds in silica, two silicate glasses and As₂Se₃ were a mean of 3.7% from those in X-ray absorption, and mostly too long, which missed our mark of 3%. The measured ions have compensating charges nearby, which these lack, and six are in a glass of another composition.", "known_errors": "Cells scatter by a median 0.14 eV, and in 10 trials another seed's first search moved the stablest energy by a mean of 0.15 eV (each about 6% of a typical one), and at worst by 0.65 eV. In cells four times as large, 9 energies at charge +1 moved by a mean of 0.02 eV (about 1%), 16 at +2 by 0.10 eV (2%), and 10 at higher charges by 0.25 eV (5%), and at worst by 0.53 eV. About a tenth of charged sites have a potential that is centred away from the guest, and can be further off. VASP's r²SCAN, at the same structures, differed from 21 energies of solution by a mean of 0.04 eV (1.5%). A search twice as hard found a site over 0.1 eV lower for 16 of 81 charges, and ended that much higher for 3. Real films have rarer and deeper sites, and other defects, than a few small cells do, and their density may differ.", "film_alone": {"atoms_in_a_cell": {"Al": 21, "La": 21, "O": 63}, "density_g_per_cm3": 4.99, "r²SCAN_permittivity_at_Γ_as_a_median_of_three_cells": {"static": 16.14, "optical": 3.48}, "gap_at_Γ_eV": {"r²SCAN": 4.15, "r²SCAN+rVV10": 4.06, "PBEsol": 3.61, "HSE06": 5.2, "DD-PBE0": 6.3}}, "definitions": "An energy of solution is that of moving one atom from its own crystal (fcc Ag, relaxed in each semilocal method on a dense mesh), or from the vacuum, to the lowest site found in a cell. Any electrons go to or from the middle of that method's gap. A real contact sets another Fermi level, and each eV higher adds the charge × 1 eV, so a negative energy needn't mean that the metal dissolves. A charge is the whole cell's, and needn't be the guest's oxidation state. Its images are corrected by Kumagai and Oba's scheme. Charges from −1 to +2 were tried. A learned potential relaxed over 100 starts in a cell, in its voids and its bonds, and at each charge r²SCAN relaxed the lowest few and some others. The guest replaces no atom, so a slow reaction with the film could end lower. A charge has values only if r²SCAN leaves no loose electron, hole or spin in the film in at least half of the cells, though the film's own bonds may take up or give a pair of electrons. A level under 0 or over the gap lies in a band. Two of the film's atoms count as bonded up to 0.33 Å over their covalent radii's sum, unless both are Si, Ge, B or P and they share two or more N, O or C neighbours. A bond is listed as broken or made only if their distance also changes by over 0.5 Å, and a metal's contacts with metals, Si or Ge aren't listed.", "stablest_charge_at_mid-gap": {"r²SCAN": "+1", "r²SCAN+rVV10": "+1", "PBEsol": "+1", "HSE06": "+1", "DD-PBE0": "+1"}, "its_mean_energy_of_solution_eV": {"from_its_crystal": {"r²SCAN": 1.35, "r²SCAN+rVV10": 1.2, "PBEsol": 1.3}, "from_the_free_atom": {"r²SCAN": -1.52, "r²SCAN+rVV10": -1.97, "PBEsol": -1.79, "HSE06": -1.17, "DD-PBE0": -1.28}}, "references'_moments_μB": {"the_free_atom": 1.0}, "mean_charge_levels_over_the_valence_edge_eV": {"r²SCAN": {"+1/−1": 2.89}, "r²SCAN+rVV10": {"+1/−1": 2.85}, "PBEsol": {"+1/−1": 2.5}, "HSE06": {"+1/−1": 3.68}, "DD-PBE0": {"+1/−1": 4.32}}, "methods_agree_on": {"the_stablest_charge": true, "the_sign_from_its_crystal": true, "the_sign_from_the_free_atom": true}, "by_charge": {"−1": {"mean_from_its_crystal_eV": {"r²SCAN": 2.97, "r²SCAN+rVV10": 2.84, "PBEsol": 2.69}, "mean_from_the_free_atom_eV": {"r²SCAN": 0.1, "r²SCAN+rVV10": -0.33, "PBEsol": -0.4, "HSE06": 0.99, "DD-PBE0": 1.07}, "r²SCAN_lowest_sites": {"cell 1": {"from_its_crystal_eV": 3.23, "the_same_in_VASP_6.6.1_eV": 3.22, "charge_correction_in_that_eV": 0.12, "film's_bonds_changed": {"broken": {"La–O": 2}, "made": {"Al–O": 1, "La–O": 4}}, "neighbours_Å": "O 2.55, Al 2.85, Al 2.89, La 2.92, La 3.31, La 3.86", "guest's_Bader_charge_e": -0.54, "cell's_moment_μB": 0, "highest_filled_level": {"over_the_film's_valence_edge_eV": 1.93, "share_on_the_guest": 0.4}, "atoms_within_3.6_Å_of_the_guest_xyz": "O 1.24 1.63 -1.52; O -2.77 -0.57 -0.14; Al 0.15 -2.52 -1.31; Al -2.23 -0.35 -1.80; La 2.57 -1.10 0.88; O 0.62 1.78 2.30; O -1.50 1.05 -2.49; O -1.71 2.53 0.55; O -1.25 -1.75 -2.25; Al -0.18 2.21 -2.37; La -2.65 0.83 1.81; O 1.57 -2.96 -0.36; O 1.43 -0.86 3.12; Al 0.38 0.50 3.48"}, "cell 2": {"from_its_crystal_eV": 2.7, "charge_correction_in_that_eV": 0.1, "film's_bonds_changed": {"broken": {"La–O": 8}, "made": {"Al–O": 1, "La–O": 8}}, "neighbours_Å": "O 2.34, Al 2.56, La 3.03", "guest's_Bader_charge_e": -0.61, "cell's_moment_μB": 0, "highest_filled_level": {"over_the_film's_valence_edge_eV": 2.06, "share_on_the_guest": 0.38}, "atoms_within_3.6_Å_of_the_guest_xyz": "O -1.84 -0.40 -1.40; Al 2.36 -0.73 0.69; O 1.30 -1.79 1.87; La 1.78 1.35 -2.05; Al -0.95 -0.77 -2.85; O -0.89 2.67 -1.37; O -0.88 2.13 2.19; Al -2.28 1.10 2.07; O -3.08 1.25 0.55; O 3.38 0.52 -0.41; O 0.10 0.52 -3.46; La 0.02 3.52 0.54; O -0.12 -2.32 -2.72"}}}, "0": {"mean_from_its_crystal_eV": {"r²SCAN": 2.52, "r²SCAN+rVV10": 2.37, "PBEsol": 2.4}, "mean_from_the_free_atom_eV": {"r²SCAN": -0.35, "r²SCAN+rVV10": -0.8, "PBEsol": -0.68, "HSE06": 0.33, "DD-PBE0": 0.31}, "r²SCAN_lowest_sites": {"cell 1": {"from_its_crystal_eV": 2.64, "the_same_in_VASP_6.6.1_eV": 2.63, "film's_bonds_changed": {"broken": {"La–O": 1}, "made": {"Al–O": 1, "La–O": 3}}, "neighbours_Å": "O 2.32, O 2.49, O 2.50, La 3.04, Al 3.12", "guest's_Bader_charge_e": 0.06, "cell's_moment_μB": 1.0, "guest's_Hirshfeld_moment_μB": 0.35, "highest_filled_level": {"over_the_film's_valence_edge_eV": 2.2, "share_on_the_guest": 0.42}, "lowest_empty_level": {"over_the_film's_valence_edge_eV": 3.16, "share_on_the_guest": 0.36}, "atoms_within_3.6_Å_of_the_guest_xyz": "O 1.21 0.95 -1.74; O -1.71 1.78 0.32; O 0.60 1.10 2.16; O -2.56 -1.37 -0.30; Al -0.21 1.54 -2.61; La 2.44 -1.71 0.64; O -1.49 0.34 -2.69; Al -2.17 -1.08 -1.98; La -2.73 0.11 1.62; Al 0.34 -0.22 3.30; O 3.14 0.70 0.83; Al 2.27 1.73 1.95; O 1.36 -1.58 2.89"}, "cell 2": {"from_its_crystal_eV": 2.41, "film's_bonds_changed": {"broken": {"La–O": 8}, "made": {"Al–O": 1, "La–O": 8}}, "neighbours_Å": "O 2.25, O 2.53, Al 2.76, Al 3.08, La 3.22", "guest's_Bader_charge_e": -0.03, "cell's_moment_μB": 1.0, "guest's_Hirshfeld_moment_μB": 0.33, "highest_filled_level": {"over_the_film's_valence_edge_eV": 1.88, "share_on_the_guest": 0.38}, "lowest_empty_level": {"over_the_film's_valence_edge_eV": 2.86, "share_on_the_guest": 0.36}, "atoms_within_3.6_Å_of_the_guest_xyz": "O -1.63 -0.38 -1.51; O 1.28 -1.50 1.58; Al 2.60 -0.73 0.56; O -0.72 2.05 1.95; Al -2.18 1.11 1.87; O -0.73 2.64 -1.56; Al -0.83 -0.76 -3.02; La 1.88 1.37 -2.23; O -3.00 1.28 0.36; O -2.42 -0.57 2.38; O 3.39 0.57 -0.50; La -3.28 -1.39 -0.07; La 0.15 3.55 0.35"}}}, "+1": {"mean_from_its_crystal_eV": {"r²SCAN": 1.35, "r²SCAN+rVV10": 1.2, "PBEsol": 1.3}, "mean_from_the_free_atom_eV": {"r²SCAN": -1.52, "r²SCAN+rVV10": -1.97, "PBEsol": -1.79, "HSE06": -1.17, "DD-PBE0": -1.28}, "r²SCAN_lowest_sites": {"cell 1": {"from_its_crystal_eV": 1.41, "the_same_in_VASP_6.6.1_eV": 1.41, "charge_correction_in_that_eV": 0.07, "film's_bonds_changed": {"broken": {"La–O": 1}, "made": {"La–O": 1}}, "neighbours_Å": "O 2.33, O 2.33, O 2.38, O 2.46, La 3.07", "guest's_Bader_charge_e": 0.57, "cell's_moment_μB": 0, "atoms_within_3.6_Å_of_the_guest_xyz": "O 1.37 0.86 -1.67; O 0.26 -2.32 0.10; O -1.53 1.80 0.32; O 0.77 1.08 2.08; O -2.44 -1.29 -0.33; Al -0.01 1.53 -2.56; O -1.35 0.40 -2.67; La 2.59 -1.54 0.58; Al -2.09 -1.01 -2.02; La -2.63 0.19 1.64; Al 0.51 -0.20 3.27; Al 0.11 -3.14 -1.42; O 3.34 0.78 0.83; O -1.08 -0.98 3.22; Al 2.43 1.77 1.94"}, "cell 2": {"from_its_crystal_eV": 1.28, "charge_correction_in_that_eV": 0.07, "film's_bonds_changed": {"broken": {"La–O": 7}, "made": {"La–O": 8}}, "neighbours_Å": "O 2.15, O 2.27, O 2.46, Al 2.98", "guest's_Bader_charge_e": 0.53, "cell's_moment_μB": 0, "highest_filled_level": {"over_the_film's_valence_edge_eV": -0.09, "share_on_the_guest": 0.37}, "atoms_within_3.6_Å_of_the_guest_xyz": "O -1.42 -0.16 -1.61; O 2.00 1.05 -0.18; O 1.49 -1.24 1.51; Al 2.73 -0.40 0.53; Al -1.93 1.37 1.80; O -0.45 2.27 1.90; O -2.75 1.58 0.29; O -2.19 -0.30 2.32; Al -0.61 -0.51 -3.12; La -3.01 -1.18 -0.12; O -0.33 2.80 -1.66; O -1.53 -3.03 -0.17; La 2.09 1.69 -2.38; O 0.25 -2.03 -2.96"}}}}, "charges_with_no_value": {"+2": "In r²SCAN a hole lies in the film, or in a new bond between its anions, in most or all of the cells."}, "run_times": ["relaxations with a learned potential, and not DFT, 16 runs (106 atoms): 4 to 16 s each on one shared H100.", "relaxations at each charge, in r²SCAN at the searches' cutoff, in our DFT code, 2 runs (106 atoms): 75 to 87 s each on one H100.", "single points in r²SCAN, then r²SCAN+rVV10, then PBEsol, with the search for lower states, in our DFT code, 8 runs (105 to 106 atoms): 85 to 357 s each on 8 vCPUs (AMD EPYC, AMD EPYC 9755, Intel Xeon).", "single points in HSE06, then DD-PBE0, with the search for lower states, in our DFT code, 2 runs (105 atoms): 16 to 19 s each on one H200.", "single points in HSE06, then DD-PBE0, with the search for lower states, in our DFT code, 6 runs (106 atoms): 16 to 45 s each on one H100.", "relaxations of the film with the guest taken out, in r²SCAN at the searches' cutoff, in our DFT code, 2 runs (105 atoms): 239 to 515 s each on 4 vCPUs (AMD EPYC 9755).", "relaxations at each charge, in r²SCAN at the searches' cutoff, in our DFT code, 2 runs (106 atoms): 173 to 318 s each on 4 vCPUs (AMD EPYC 9755).", "single points in r²SCAN, with the search for lower states, in our DFT code (105 atoms): 230 s on 8 vCPUs (AMD EPYC 9755).", "the free atom in r²SCAN, in our DFT code (1 atoms): 19 s on 8 vCPUs (AMD EPYC).", "the free atom in r²SCAN+rVV10, in our DFT code (1 atoms): 20 s on 8 vCPUs (AMD EPYC).", "the free atom in PBEsol, in our DFT code (1 atoms): 10 s on 8 vCPUs (AMD EPYC).", "the free atom in HSE06, in our DFT code (1 atoms): 25 s on 8 vCPUs (AMD EPYC).", "the free atom in DD-PBE0, in our DFT code (1 atoms): 40 s on 8 vCPUs (AMD EPYC 9755).", "the guest's own crystal, relaxed in r²SCAN, in our DFT code (1 atoms): 9 s on 8 vCPUs (AMD EPYC).", "the guest's own crystal, relaxed in r²SCAN+rVV10, in our DFT code (1 atoms): 10 s on 8 vCPUs (AMD EPYC).", "the guest's own crystal, relaxed in PBEsol, in our DFT code (1 atoms): 7 s on 8 vCPUs (AMD EPYC)."]}